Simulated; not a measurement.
{"formula": "LaSi5", "space_group": "C2/m", "property": "Seebeck coefficient against doping and temperature", "of": {"carriers": "holes"}, "method": {"name": "Boltzmann equation at a constant relaxation time, on r²SCAN's bands with spin–orbit coupling", "program": "The DFT code and BoltzTraP2 26.3.1", "known_error": "In our tests on six undoped semimetals at 300 K, it had the wrong sign in four, and missed the measured coefficients by 9 to 177 μV/K. In later tests with the DFT code on ScAs and WSi₂, whose bands overlap by over 1 eV, it had the right signs, and missed their small coefficients by up to 7 μV/K. Our only test on a doped crystal whose bands overlap by over 0.1 eV in r²SCAN was Cu₃SbSe₄, which is really a semiconductor, and there it missed measured coefficients by up to 340 μV/K."}, "notes": ["BoltzTraP2 interpolated the bands from 744 k-points that symmetry leaves distinct, and misses further points near the edges by about 14 meV.", "Each mass is that of one parabolic band with as many holes and the same conductivity or Seebeck coefficient. Those are of the holes alone, and count the undoped crystal's own among them.", "The values without an axis are for grains of all orientations side by side. In so low a symmetry the axes are the conductivity's principal ones, which are found anew at each doping and temperature.", "While one sign of carrier conducts, the coefficient depends on how the relaxation time changes with energy, and not on its length. The second set of values has scattering in proportion to the density of states, which in doped crystals missed measurements by more, nearly always falling short, and sometimes had the wrong sign. Among undoped semimetals it had the measured sign in CoSi, NbP, NbAs, TaAs and ScAs, but on r²SCAN's bands not in Fe₂VAl.", "Doping only moves the Fermi level in the static crystal's bands, which is crude at 10²¹ per cm³. Phonon drag and polarons are left out, and whether the crystal can be so doped or so heated isn't calculated."], "caution": "Some of these results are doubtful; see the notes after them.", "structure": {"cell": {"a": 15.022, "b": 3.919, "c": 8.913, "beta": 106.36}, "sites": [["La", "4i", 0.0788, 0, 0.2565], ["Si", "4i", 0.1389, 0, 0.6967], ["Si", "4i", 0.1682, 0, -0.0262], ["Si", "4i", 0.261, 0, 0.5798], ["Si", "4i", 0.4314, 0, 0.0374], ["Si", "4i", 0.4517, 0, 0.3722]], "relaxed_in": "r²SCAN", "starting_structure": "a calculated one from the Materials Project"}, "values": {"seebeck_coefficient_microvolt_per_K": null}, "ground_state": {"method": "r²SCAN", "program": "dft", "energy_above_hull_meV_per_atom": 187, "magnetic_order": "none"}, "notes_on_the_results": {"notes": ["The interpolation misses further points near the edges by about 15 meV, which is more than our check allows. So the figures are only a guide, and aren't counted as this crystal's values.", "The undoped crystal's own electrons and holes change the coefficient by 10 μV/K or more up to 10²⁰ per cm³ at 300 K, up to 10²¹ at 600 K and up to 10²¹ at 900 K, and the second set's often at heavier doping and lower temperature too. Those values hang on the overlap, and on giving electrons and holes the same relaxation time. r²SCAN can close a real gap.", "The bands have an overlap of 0.28 eV, against an overlap of 0.27 eV without spin–orbit coupling. A narrow gap or an overlap can change much with the method, and these results with it. r²SCAN puts empty f bands too low and filled ones too high, so these results would be unreliable if the narrow f bands of La lay near a band edge, which this calculation doesn't tell.", "Within 0.3 eV of their top, the valence bands have maxima at a point near k = (0.99, 0.39, −0.5) (2 valleys), at a point near k = (0.64, 0.05, −0.35) (4 valleys, 0.07 eV lower), at a point near k = (0.41, 0.07, −0.02) (4 valleys, 0.09 eV lower) and at a point near k = (0.32, 0.2, −0.44) (4 valleys, 0.16 eV lower). Here k is in the reciprocal axes of the conventional cell. Valleys with a barrier of under 15 meV between them count as one.", "If the real crystal has a gap, even HSE06 may leave it too narrow or closed, since the structure was relaxed without one, which can move the bonds that set it.", "The undoped values hang on the overlap, and the coefficient above all on the assumption that electrons and holes have the same relaxation time.", "The highest power factor is sought among the dopings of 10¹⁷ to 10²¹ per cm³ that give the coefficient the carriers' own sign, and leave the Fermi level within 0.5 eV of the overlap. At 900 K it is still rising at one of those limits. At 300, 600 and 900 K its coefficient is under 100 μV/K in size, so the carriers' own conduction of heat would leave a poor thermoelectric."]}, "run_times": {"this_property": ["r²SCAN+SOC single point with band energies, 4 runs (12 atoms, 240 k-points): from 25 s (bands at 50 k-points) to 72 s (bands at 289 k-points) on 16 vCPUs (AMD EPYC), summing to 3.0 min.", "BoltzTraP2, band interpolation and Boltzmann transport (12 atoms, 10 bands, 744 irreducible k-points): 31 s on 4 vCPUs (AMD EPYC).", "BoltzTraP2, band interpolation and search for valleys (12 atoms, 10 bands, 744 irreducible k-points): 25 s on 4 vCPUs (AMD EPYC).", "Together these used 51 vCPU-minutes."]}}